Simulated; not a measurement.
{"formula": "RbNa2Sn2I7", "space_group": "Imm2", "property": "Mössbauer parameters", "of": {"nucleus": "119Sn"}, "method": {"name": "r²SCAN+rVV10", "program": "dft", "known_error": "In our tests its isomer shifts missed 27 measured ones by 0.12 mm/s on average, and its splittings were typically a quarter off, and too large for tin(II)."}, "notes": ["The parameters are for atoms at rest. Velocities are for the γ ray of 23.87 keV. The splitting has the sign of eQVzz, for the excited level's tabulated quadrupole moment Q of −132 mb (Stone, IAEA, INDC(NDS)-0833, 2021).", "The isomer shift is against CaSnO₃ or SnO₂, from the density at the nucleus by a straight line that is fitted to the measured shifts of 27 sites. How well it ranks similar crystals hasn't been tested.", "Spin–orbit coupling is left out, which can move the gradients at and beside Sn and I. In our tests it moved some heavy elements' by next to nothing, and Bi's in Bi₂Se₃ by over half.", "The remaining notes are on the crystal's structure and ground state.", "With spin–orbit coupling a gap in r²SCAN+rVV10 is usually too narrow, so it needn't be nearer the real one than the gap without."], "caution": "The crystal's structure or ground state is in some doubt; see the notes after the results.", "structure": {"cell": {"a": 6.271, "b": 24.536, "c": 6.304}, "sites": [["Rb", "2a", 0, 0, 0], ["Na", "4d", 0, 0.2506, 0.4407], ["Sn", "4d", 0, 0.3755, 0.9483], ["I", "2b", 0, 0.5, 0.9096], ["I", "4d", 0, 0.1189, 0.4368], ["I", "4d", 0, 0.2461, 0.941], ["I", "4d", 0, 0.3825, 0.4264]], "relaxed_in": "r²SCAN+rVV10", "starting_structure": "a calculated one from the Alexandria database"}, "values": {"sites": {"Sn": {"isomer_shift_mm_per_s": 3.85, "quadrupole_splitting_mm_per_s": -0.11, "Vzz_1e21_V_per_m2": 1.37, "asymmetry": 0.26, "Vzz_axis": "along a (towards a neighbouring I)"}}}, "ground_state": {"method": "r²SCAN+rVV10", "program": "dft", "energy_above_hull_meV_per_atom": 36, "magnetic_order": "none"}, "notes_on_the_results": {"notes": ["By Löwdin's projections, Sn's valence shell holds 1.92 s and 1.75 p electrons, of which the p orbital along the axis of Vzz holds 0.58 electrons, and the two across it 0.59 each on average. These counts move charge from anions to cations, so they compare only between sites with like neighbours, and to about 0.03 electron. In our tests an imbalance of under 0.2 electron followed the gradient poorly. In a few test crystals an s electron was worth about +3.6 mm/s of shift, and a p electron −0.4.", "The remaining notes are on the crystal's structure and ground state.", "The crystal's relaxation moved far from the starting structure.", "At its size, the gap in r²SCAN+rVV10 is typically 20 to 40% too narrow, by our tests, and can be under half the real one."]}, "run_times": {"this_property": ["r²SCAN+rVV10 single point with electric field gradients (12 atoms, 72 k-points): 66 s on 4 vCPUs (Intel Xeon).", "r²SCAN+rVV10 single point (12 atoms, 72 k-points): 2.1 min on 4 vCPUs (Intel Xeon).", "Together these used 13 vCPU-minutes."]}}